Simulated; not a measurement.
{"film": "amorphous In–Ga–Zn oxide (In:Ga:Zn = 2:3:1)", "defect": "one added H", "method": "Plane-wave PAW DFT in VASP 6.6.1, with the potentials In_d, Ga_d_GW, Zn, O and H, at 450 eV, in a periodic amorphous cell of about 72 metal atoms, made self-consistent at the one k-point (¼, ¼, ¼). Each run begins with a rough one in PBEsol, which in a charged cell gives a BRMIX warning, as it starts from neutral atoms. Every run is a single point at a structure that r²SCAN relaxed in our DFT code, in a cell that a learned potential had quenched. A defect's structure is a minimum from a search about one site. It needn't be the lowest there, nor its charge the stable one. The cell has one defect for about 100 O, and a uniform background cancels any charge. Its O are matched to the perfect film's by the least movement, which also names any vacant site, and a distance from the defect is from the nearest of that site and its H. r²SCAN and LAK are meta-GGAs, and HSE06 is a screened hybrid. A quadrupole coupling, as NMR sees it, is C_Q = eQV_zz/h, where V_zz is the largest principal value in size of the electric field gradient at the nucleus, with the atoms at rest and no spin. η is that tensor's asymmetry, from 0 to 1, and near 1 the sign of C_Q means little. Q is 2.85783 for ²H, −25.58 for ¹⁷O, 772 for ¹¹⁵In, 107 for ⁷¹Ga and 122 for ⁶⁷Zn, in mb (Pyykkö, Mol. Phys. 116, 1328, 2018), the last good to 8%. The cores are frozen, so their polarisation is left out. The atoms described are any H, any hydroxyl's O, the nearest metal to any H on metal and, where electrons are trapped, the nearby metal or pair of metals whose spheres gain most s electrons in r²SCAN. Beside an H, those must also match the metals that hold the electrons in our DFT code. If that leaves no O or no metal, the most changed one is added, which is that within 4 Å whose 1s level the defect moves most, up or down. In, Ga and Zn count as bonded to O within 2.65, 2.35 and 2.5 Å, and to H within 2.45, 2.2 and 2.25, and H to O within 1.3.", "film's_making": "The film is modelled by 8 cubic, periodic and stoichiometric cells of 174 atoms, with no surface and no hydrogen of their own. A learned potential cooled each from a melt, at 10 K/ps from 1,900 to 700 K, at no pressure. r²SCAN relaxed the cells to zero pressure, though a cube keeps a shear stress of about 1 GPa, and aged them: it put a vacancy (neutral, and +2) or a proton at each O, or a hydride beside each metal atom, relaxed, undid that and relaxed again, and kept any form that was over 0.04 eV lower with no O–O or metal–metal bond. A wider search can still find lower ones. A sputtered or ALD film isn't made so, and its structure may differ.", "known_errors": "Against PySCF's r²SCAN with all electrons in 11 small molecules, the gradients at In, Ga and Zn were on average 10 to 12% too small with the usual potentials, and 2 to 4% with semicore ones, which free the next s and p shells. With either they were about 4% too small at O, and 3% too large at H. In four cells of amorphous InGaZnO₄, semicore potentials raised In's by 10%, Ga's by 9% and Zn's by 4%. No value here is corrected for that. In five defects' cells with the usual potentials, a cutoff of 600 eV or four k-points moved an element's in r²SCAN by under 1% on average. No larger cell was tried, and no second code has repeated a film.", "lab_check": "Against seven measured couplings of Zn, Ga and O in crystalline oxides and hydroxides, r²SCAN's median miss was 20%, which misses our bar of 15%, LAK's 20% and HSE06's 18%. r²SCAN's were 20 to 26% too small at three Ga, 43% at the one Zn, and up to 17% too large at three O. With semicore potentials, which we tried afterwards, its median miss was 18%. We found none at In or H, or in a film.", "series": "Quadrupole couplings: added H atoms in amorphous In–Ga–Zn oxide (In:Ga:Zn = 2:3:1)", "cell": {"name": "cell 2, site 93", "atoms_with_no_defect": "In24 Ga36 Zn12 O102", "side_Å": 12.98, "film's_density_g/cm³": 5.81}, "charge": "−1", "hydrogen_is": "a hydroxyl", "atoms_within_4_Å_of_the_defect_or_described_below,_by_their_numbers_in_this_cell,_xyz_in_Å": "H 174: 0.00 0.00 0.00; O 154: -0.61 -0.53 -0.53; O 103: 1.44 1.24 -0.41; O 172: 1.00 -1.25 1.48; Ga 35: -0.49 -2.21 0.62; Ga 49: -2.41 0.05 0.37; Ga 54: 2.21 0.22 1.05; In 15: 0.99 -0.39 -2.28; In 17: -0.16 2.55 -1.06; O 93: -1.62 1.24 1.87; O 90: -2.14 1.83 -0.57; O 131: -2.15 -1.66 1.15; O 147: -0.47 1.32 -2.87; O 99: 1.64 1.30 2.46; Zn 64: 2.42 -2.31 -1.02; O 133: -3.15 -0.50 -1.45; O 168: 3.39 -1.14 0.33; O 78: -0.53 -3.56 -0.70; Zn 61: 1.34 3.00 1.77; Ga 53: 0.60 -1.84 3.28; In 11: -2.58 1.14 -2.63; O 72: -0.28 -1.68 -3.49; O 159: -0.53 -0.43 3.89; O 139: -0.04 3.93 0.64; In 9: -2.17 3.14 1.16; O 140: -0.05 -3.37 2.16", "about_this_form": ["In r²SCAN this form's highest filled level lies over the conduction edge or within 0.3 eV of it, so in a larger cell the band may take its electrons.", "Its H is bonded as at charge +1, and metals nearby trap the two further electrons. Except in Ga-rich films with no In, such forms nearly always lie over their site's form at +1 in HSE06, even with the Fermi level at the conduction edge."], "nuclei": [{"nucleus": "²H of atom 174", "is": "a hydroxyl's H", "neighbours_(and_how_many_O_each_metal_has)": "nearest O at 0.969 and 1.94 Å; its O has Ga at 2.05 Å (5 O), Ga at 2.09 Å (6 O), In at 2.38 Å (5 O)", "C_Q_MHz": {"r²SCAN": 0.279, "LAK": 0.278, "HSE06": 0.282}, "η": {"r²SCAN": 0.02, "LAK": 0.03, "HSE06": 0.02}}, {"nucleus": "¹⁷O of atom 154", "is": "a hydroxyl's O", "neighbours_(and_how_many_O_each_metal_has)": "Ga at 2.05 Å (5 O), Ga at 2.09 Å (6 O), In at 2.38 Å (5 O); H at 0.969 Å", "from_the_defect_Å": 0.97, "in_the_perfect_film": "Ga at 1.96 Å (5 O), Zn at 1.98 Å (4 O), In at 2.07 Å (5 O), In at 2.48 Å (6 O)", "moved_from_there_Å": 1.86, "in_the_perfect_film_in_r²SCAN": {"C_Q_MHz": 3.66, "η": 0.86}, "C_Q_MHz": {"r²SCAN": -5.2, "LAK": -5.63, "HSE06": -5.25}, "η": {"r²SCAN": 0.22, "LAK": 0.17, "HSE06": 0.16}}, {"nucleus": "¹¹⁵In of atom 15", "is": "a metal with a share of the trapped electrons", "neighbours": "O at 2.12, 2.17, 2.33, 2.38 and 2.53 Å; nearest metal Zn at 2.70 Å", "from_the_defect_Å": 2.52, "in_the_perfect_film": "O at 2.04, 2.07, 2.13, 2.16 and 2.33 Å; nearest metal Zn at 3.16 Å", "moved_from_there_Å": 0.29, "s_electrons_gained_in_r²SCAN": 0.14, "in_the_perfect_film_in_r²SCAN": {"C_Q_MHz": -216, "η": 0.24}, "C_Q_MHz": {"r²SCAN": -155, "LAK": -168, "HSE06": -181}, "η": {"r²SCAN": 0.92, "LAK": 0.85, "HSE06": 0.84}}, {"nucleus": "⁶⁷Zn of atom 64", "is": "a metal with a share of the trapped electrons", "neighbours": "O at 2.01, 2.03 and 2.05 Å; nearest metal In at 2.70 Å", "from_the_defect_Å": 3.5, "in_the_perfect_film": "O at 1.98, 1.98, 1.99 and 1.99 Å; nearest metal Ga at 3.07 Å", "moved_from_there_Å": 0.2, "s_electrons_gained_in_r²SCAN": 0.07, "in_the_perfect_film_in_r²SCAN": {"C_Q_MHz": 3.0, "η": 0.5}, "C_Q_MHz": {"r²SCAN": 13.7, "LAK": 13.6, "HSE06": 13.2}, "η": {"r²SCAN": 0.24, "LAK": 0.18, "HSE06": 0.15}}], "other_atoms_within_4_Å": {"columns": "the atom (and its neighbours), its distance from the defect in Å, C_Q in MHz in the perfect film in r²SCAN, the same here in r²SCAN, LAK and HSE06, and η here in r²SCAN", "rows": ["O 103 (In3Ga) 1.94 -2.11 -2.92 -2.80 -3.12 0.38", "O 172 (Ga3) 2.18 4.77 5.01 4.74 5.21 0.32", "Ga 35 (5 O) 2.35 8.7 8.9 9.1 9.2 0.97", "Ga 49 (6 O, was 5 O) 2.44 -15.9 12.6 12.8 13.3 0.51", "Ga 54 (5 O) 2.46 19.0 17.7 17.7 18.2 0.87", "In 17 (6 O) 2.77 121 -93 -93 -99 0.88", "O 93 (InGa2) 2.77 5.04 4.78 4.48 4.96 0.26", "O 90 (In3Ga) 2.88 -2.31 -2.88 -2.72 3.11 0.99", "O 131 (Ga2Zn) 2.94 5.97 4.20 3.86 4.40 0.73", "O 147 (In4) 3.19 -2.39 1.99 1.88 2.08 0.96", "O 99 (Ga2Zn) 3.23 5.57 5.43 5.06 5.61 0.40", "O 133 (InGa2) 3.50 -4.63 5.22 4.76 5.51 0.95", "O 168 (In2GaZn) 3.59 2.94 3.03 2.95 3.06 0.30", "O 78 (InGa2) 3.67 3.81 5.46 5.08 5.76 0.62", "Zn 61 (4 O) 3.73 -23.8 -23.6 -23.8 -24.7 0.47", "Ga 53 (5 O) 3.81 16.0 15.3 15.3 15.8 0.24", "In 11 (5 O) 3.85 -249 -180 -178 -190 0.14", "O 72 (In2Ga) 3.88 4.22 4.97 4.52 5.20 0.63", "O 159 (Ga3) 3.95 5.16 4.85 4.59 5.05 0.32", "O 139 (In2GaZn) 3.98 -2.93 -3.33 -3.22 -3.50 0.03", "In 9 (6 O) 3.99 127 126 126 133 0.92", "O 140 (In2Ga2) 4.00 -2.28 -2.26 -2.15 -2.35 0.67"]}, "run_times": ["r²SCAN ground state, with core levels and field gradients, in VASP, 2 runs (174 to 175 atoms): 603 to 697 s each on 16 vCPUs (AMD EPYC, Intel Xeon).", "LAK ground state, with core levels and field gradients, in VASP (175 atoms): 842 s on 16 vCPUs (AMD EPYC).", "HSE06 ground state, with core levels and field gradients, in VASP (175 atoms): 3,199 s on 16 vCPUs (Intel Xeon)."]}